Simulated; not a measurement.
{"formula": "BaZn2V2O8", "space_group": "P-3", "property": "elastic stiffness", "method": {"name": "r²SCAN, from the stresses under strains of about 1% with the atoms relaxed, at 0 K", "program": "dft", "known_error": "In our tests of r²SCAN on semiconductors and insulators without moments, the bulk modulus was typically 6% from the measured one (167 crystals), and the shear modulus 4%, mostly too high (57)."}, "notes": ["The constants are the independent ones, in Voigt's notation, with x along a and y in the plane of a and b.", "The first three moduli are a polycrystal's, as Hill's means of Reuss's and Voigt's bounds, and they give the sound speeds and the Debye temperature. The hydrostatic bulk modulus is a single crystal's, in the limit of zero pressure. The minimum conductivity is Cahill's estimate of what vibrations alone would carry in the same solid fully disordered, at high temperature, and isn't the crystal's.", "An elastically stable crystal can still have unstable vibrations.", "The remaining notes are on the crystal's structure and ground state.", "In our tests on thirteen oxides of pentavalent V, the gap in r²SCAN was from 13% narrower than the measured one to 30% wider, and more often wider."], "values": {"bulk_modulus_GPa": 72.4, "shear_modulus_GPa": 20.1, "young_modulus_GPa": 55.3, "poisson_ratio": 0.37, "elastically_stable": true, "elastic_constants_GPa": {"C11": 104, "C12": 61.2, "C13": 57.5, "C33": 92.6, "C44": 21.0, "C14": 6.2, "C15": -3.0}, "density_g_per_cm3": 3.8, "hydrostatic_bulk_modulus_GPa": 72.2, "bulk_modulus_bounds_GPa": [72.2, 72.6], "shear_modulus_bounds_GPa": [19.3, 21.0], "universal_anisotropy_index": 0.47, "bulk_over_shear_modulus": 3.6, "young_moduli_along_x_y_z_GPa": [54.7, 54.7, 52.6], "linear_compressibilities_along_x_y_z_per_TPa": [4.03, 4.03, 5.8], "longitudinal_sound_speed_km_per_s": 5.11, "transverse_sound_speed_km_per_s": 2.3, "mean_sound_speed_km_per_s": 2.6, "debye_temperature_K": 302, "minimum_lattice_thermal_conductivity_W_per_m_K": 0.83}, "structure": {"cell": {"a": 5.553, "c": 8.146}, "sites": [["Ba", "1a", 0, 0, 0], ["Zn", "2d", "1/3", "2/3", 0.2915], ["V", "2d", "1/3", "2/3", 0.7284], ["O", "2d", "1/3", "2/3", 0.524], ["O", "6g", 0.0187, 0.4066, 0.8026]], "relaxed_in": "r²SCAN", "starting_structure": "a calculated one, made by putting other elements into a structure from the Materials Project or the Crystallography Open Database and relaxing it with the learned potential PET-OMat"}, "ground_state": {"method": "r²SCAN", "program": "dft", "energy_above_hull_meV_per_atom": 1, "magnetic_order": "none"}, "run_times": {"this_property": ["r²SCAN relaxation in a fixed cell for the elastic constants, 5 runs (13 atoms, 81 k-points): from 7 s (2 steps) to 17 s (5 steps) on 16 vCPUs (AMD EPYC), summing to 70 s."]}}